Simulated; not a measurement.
{"formula": "Fr2MnF5", "space_group": "P4/mmm", "property": "magnetocrystalline anisotropy and orbital moments", "method": {"name": "r²SCAN with spin–orbit coupling, in the projected form, by second variation", "program": "dft", "known_error": "Our tests hardly cover such a crystal, and so don't give its error. r²SCAN has no unique form for spins that can tilt. On 60 random magnets with small cells, in the DFT code but with older PAW data and coarser k-meshes, the spin–orbit part in its multicollinear form, which we trust less, differed from the projected form's by a median of 21%, and had the other sign for 6. In the projected form, second variation came within 10% of self-consistent runs for 56 of the 58 of those that had both."}, "notes": ["These values belong to the calculated collinear order, which may well not be the real one, and another order would have others.", "Spin–orbit coupling is added to the collinear state by second variation. In r²SCAN the spin moments within atomic spheres are Mn ±3.25 μB. This calculation leaves out the U, so its moments and gap differ from the ground state's. Without spin–orbit coupling, and on a rough k-mesh, the gap is about 1.8 eV.", "With so heavy an element, second variation can be a third off a self-consistent result.", "None of the insulators with first-row d³ or high-spin d⁵ ions that we set against measurement had a measured anisotropy over 0.3 meV per magnetic atom. Where the calculated one was larger, PBE and r²SCAN have differed by as much as a factor of two or three.", "The anisotropy is for 0 K, and includes the dipolar energy. We haven't tested the orbital moments against measurements.", "The remaining notes are on the crystal's structure and ground state.", "Nearly all the compounds of Fr from which the hull is built are copies of like elements' compounds, so a missing competing phase is likelier than usual.", "In our tests on five chlorides and bromides, the gap in r²SCAN with a U was up to 1.5 eV too narrow. We have tested no fluoride, whose gap may be several eV too narrow.", "r²SCAN+U can choose the wrong magnetic order, or give one to a crystal that really has none."], "caution": "Some of these results are doubtful; see the notes after them.", "structure": {"cell": {"a": 6.544, "c": 4.307}, "sites": [["Fr", "2e", 0, 0.5, 0.5], ["Mn", "1a", 0, 0, 0], ["F", "1b", 0, 0, 0.5], ["F", "4j", 0.2017, 0.2017, 0]], "relaxed_in": "r²SCAN+U (U = 1.7 eV on Mn)", "starting_structure": "a guess, made by putting other elements into another crystal's structure, with its cell estimated from like compounds, by learned potentials and a fit to DFT's volumes"}, "values": {"anisotropy_constant_MJ_per_m3": 0.56, "anisotropy_energy_meV_per_magnetic_atom": 0.65, "easy_axis": "c", "direction_is_clear_of_the_known_error": null, "orbital_moments_μB": {"spins along c": {"Mn": -0.026}, "spins along a": {"Mn": -0.003}}}, "ground_state": {"method": "r²SCAN+U", "program": "dft", "energy_above_hull_meV_per_atom": 0, "magnetic_order": "antiferromagnetic"}, "notes_on_the_results": {"notes": ["In the calculated order, spins are opposed in all of the Mn–Mn pairs at 4.31 Å. The real crystal's pattern can be another.", "These values may be far off, even in sign, since it is an insulator whose Mn has 4 of one spin's d orbitals, and none of the other's, over 80% full.", "The easy axis comes out as c. Spins at right angles to it, along a, cost 0.65 meV per magnetic atom more, so K = 0.56 MJ/m³.", "In meV per magnetic atom, the energy along a less that along c is made of +0.69 from spin–orbit coupling in second variation and −0.04 from the dipolar fields between the atoms (without a sample's shape). Half the change in each element's spin–orbit energy is Fr +0.00, Mn +0.74, F −0.05. That splits what two elements cause together equally between them, and would add up to the first part if second order were exact.", "Orbital moments are means over a site's atoms, projected on orthogonalised (Löwdin) atomic orbitals, in second variation, and positive where parallel to the atom's spin.", "The dipolar part is summed over the spin density of the run without spin–orbit coupling. It leaves out each atom's field on itself, taking an atom to be all the points that lie nearest to it. With touching spheres as the atoms, it would be −0.02 meV per magnetic atom, in place of −0.04.", "In its projected form, r²SCAN sees the spin density only along the direction that is being tested, so a tilt of the spins away from that direction has no exchange field.", "The finest k-mesh has 256 points, with a smearing of 0.05 eV. The directions are compared by their free energies at that smearing. The PAW data and the cutoff, of 627 eV, are the defaults of the DFT code."]}, "run_times": {"this_property": ["r²SCAN single point (16 atoms, 32 k-points, spin-polarised): 32 s on 4 vCPUs (Intel Xeon).", "NumPy and SciPy, dipolar sum over the spin density: 21 s on 4 vCPUs (Intel Xeon).", "r²SCAN single point with force-theorem magnetic anisotropy, continued from the converged state, 2 runs (16 atoms, 32 k-points, spin-polarised): 1.9 min and 4.1 min (256-point k-mesh for the non-self-consistent bands) on 4 vCPUs (Intel Xeon).", "Together these used 27 vCPU-minutes."]}}